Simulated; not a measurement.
{"step": "Ni(EtCp)* + H* → Ni* + EtCpH*", "abbreviations": {"EtCpH": "1-ethylcyclopentadiene, C7H10", "EtCp": "ethylcyclopentadienyl, C7H9"}, "face": "NiSi(111)", "about": "Part of a network of reactions for the thermal atomic layer deposition of NiSi on itself. The slab was cut from the crystal at rev-vdW-DF2's lattice (a = 5.156, b = 3.364, c = 5.600 Å), and is 8.2 Å thick, with its lowest 57% of atoms held and Ni and Si outermost. In rev-vdW-DF2 it had the lowest surface energy, by only 1 to 3%, of 39 endings of 9 low-index faces that aren't polar, each in its smallest cell, at chemical potentials midway between those of the film's equilibria with its two neighbouring solids. In rev-vdW-DF2's tests of this slab with Cl, CO and an adatom, a finer k-mesh than the energies' moved an energy of adsorption by up to 0.01 eV (0.8%), a wider cell (where the site was the same) by 0.009 eV (0.7%), and more held layers by 0.03 eV (2.3%), where the percentages are of those energies' mean size.", "method": "Plane-wave PAW DFT in our DFT code. rev-vdW-DF2 made the structures and vibrations, from starts that learned potentials proposed, and r²SCAN+rVV10, optB88-vdW and RPBE are single points on those structures. optB88-vdW is close kin to rev-vdW-DF2, so their agreement shows little, and RPBE has no dispersion, so it binds large fragments too weakly. A star marks what is adsorbed. Each fragment is alone in its cell on a clean face, where a film that grows is crowded and rough. Energies are electronic, with no zero-point energy unless they say so. The slab is Ni42Si48, with its lowest 51 atoms held, in a cell of 1.16 nm² by 27.5 Å, with a dipole correction. Its k-mesh is 2×2 shifted for structures and 3×3 shifted for energies, which are extrapolated from a Gaussian smearing of 0.2 eV. Each energy had a search for lower electronic states. rev-vdW-DF2's also tested for a magnet, and the other methods have spin only where it found one. Wavenumbers are with the slab held still, so by the reduced mass the stretch of a bond to one of its atoms is too low, by up to about half where that atom is much the lighter. Reactants and products are each at their lowest found, and apart, from runs that aren't among those timed here. Atoms count as bonded within 1.22 times the sum of their covalent radii plus 0.1 Å, and hollows of different stacking aren't told apart.", "search": "The learned potential PET-MAD began 64 scans, and refined the lowest, which it also tried at 24 other places. Another learned potential climbed from 32 copies of the lowest tops. DFT tried 2 of the lowest paths, and a lower one may exist. Moves between sites and conformers are taken to be faster than the step. One calculator jumped between all these structures, which is the likely cause of any warning on its trajectory's energy.", "known_errors": ["Against 15 barriers of small molecules on Ru, Rh, Ir and NiAl, derived from measurements (three are those of functionals that match molecular beams, one of them RPBE), the mean absolute error was 0.41 eV (46% of the mean size) in rev-vdW-DF2, 0.50 (55%) in r²SCAN+rVV10, 0.35 (39%) in optB88-vdW and 0.16 (18%) in RPBE. On average rev-vdW-DF2 put the 7 from the gas 0.56 eV (77%) too low, the 5 splittings on the surface 0.29 eV (31%) too low and the 3 recombinations 0.28 eV (22%) too high. In rev-vdW-DF2, 29 differences between them of over 0.2 eV (0.87 on average) were 58% off, and 86% had the right sign. So rev-vdW-DF2 missed our pass mark (0.2 eV and 25%, with differences under 50% off and 85% right in sign). RPBE met it. Trends between faces are barely tested. No measured case had a halogen, a precursor or a large ligand, or was on Mo or a silicide.", "In all 26 whole reactions that were checked against tabulated enthalpies (of metal halides, carbonyls and RuO₄), all four methods put the way from the gaseous precursor to the film too far uphill, by a mean 1.6 to 1.9 eV a molecule (47% to 57% of the mean size). Their spread doesn't show this error, and how it's shared among the steps is unknown.", "A random 162 steps were searched again on PET-MAD alone, about three times as hard and from another seed. In rev-vdW-DF2 its top was over 0.1 eV lower (about 14% of a typical barrier) in 24, and that much higher in 11. Only 10 of the lower ones were converged saddles that lead to the products, and those were at most 0.5 eV lower.", "As a test of the program alone, VASP made r²SCAN+rVV10 single points on the same structures for 1099 steps of smaller fragments without spin. Its barriers differed from our DFT code's by a mean 0.004 eV (0.6% of their mean size), and by at most 0.03."], "outcome": "The top is a saddle that was converged on DFT's forces, with a negative curvature along its mode. DFT relaxations from its two sides gave the structures before and after it. Those could stop at 0.05 eV/Å, so either may be a shelf and no true minimum. It's the highest point of a path of several stages, not all of which DFT followed.", "top_above_the_reactants_eV": {"r²SCAN+rVV10": 2.13, "optB88-vdW": 2.04, "RPBE": 2.01}, "reaction_energy_eV": {"rev-vdW-DF2": 0.18, "r²SCAN+rVV10": 0.24, "optB88-vdW": 0.26, "RPBE": 0.38, "range": "0.20 eV, 75% of their mean size (0.08 eV without RPBE)", "signs": "agree"}, "rates": {"about": "By transition-state theory, at kT/h over the highest in free energy of the top and the two sides, with no tunnelling, diffusion or count of equivalent paths. Where two fragments meet, a constant is per site, and is to be multiplied by both coverages. The adsorbate's atoms vibrate harmonically on a rigid slab, with imaginary modes and those under 50 cm⁻¹ raised to that, which understates the entropy of what is loosely bound.", "°C": [200, 300, 400], "forward": {"rev-vdW-DF2_zero_point_change_to_the_top_eV": 0.06, "rev-vdW-DF2_prefactor_over_the_top_at_300_°C_per_s": "4.8e+13", "log10_rate_constant_per_s": {"rev-vdW-DF2": [-8.3, -4.5, -1.7], "r²SCAN+rVV10": [-9.6, -5.5, -2.7], "optB88-vdW": [-8.7, -4.8, -2.0], "RPBE": [-8.4, -4.5, -1.8], "range": [1.3, 1.0, 1.0], "range_without_RPBE": [1.3, 1.0, 1.0]}}, "backward": {"rev-vdW-DF2_zero_point_change_to_the_top_eV": -0.04, "rev-vdW-DF2_prefactor_over_the_top_at_300_°C_per_s": "9.7e+14", "log10_rate_constant_per_s": {"rev-vdW-DF2": [-4.1, -0.7, 1.7], "r²SCAN+rVV10": [-4.8, -1.3, 1.2], "optB88-vdW": [-3.7, -0.3, 2.0], "RPBE": [-2.0, 1.0, 3.2], "range": [2.8, 2.3, 2.0], "range_without_RPBE": [1.1, 1.0, 0.8]}}}, "in_rev-vdW-DF2": {"apart": {"Ni(EtCp)*": "Ni to 1 Ni and 3 Si", "H*": "H to 1 Si", "Ni*": "Ni to 3 Ni and 3 Si", "EtCpH*": "C to 1 Si (×2); C to 1 Ni (×2)"}, "along_the_path": {"before": {"eV_against_the_top_on_the_structures_mesh": -1.19, "parting_Ni1–C14_Å": 2.12, "forming_C16–H18_Å": 1.1, "bonded": "Ni to 1 Ni and 3 Si"}, "top": {"eV_against_the_top_on_the_structures_mesh": 0.0, "parting_Ni1–C14_Å": 2.78, "forming_C16–H18_Å": 1.11, "bonded": "Ni to 3 Ni and 4 Si"}, "after": {"eV_against_the_top_on_the_structures_mesh": -1.65, "parting_Ni1–C14_Å": 3.49, "forming_C16–H18_Å": 1.1, "bonded": "Ni to 5 Ni and 4 Si; C to 1 Si (×2)"}}, "at_the_top": {"bonds_to_the_slab_Å": {"Ni1–Si(s)": [2.12, 2.2, 2.21, 2.71], "Ni1–Ni(s)": [2.46, 2.59, 2.67]}, "own_bonds_Å": {"C2–C6": 1.53, "C6–C9": 1.49, "C9–C10": 1.36, "C10–C12": 1.45, "C12–C14": 1.38, "C9–C16": 1.5, "C14–C16": 1.5}, "bader_charge_e": -0.37, "bader_charges_e": {"Ni1": -0.43, "C2": 0.02, "C6": 0.07, "C9": -0.03, "C10": -0.04, "C12": -0.05, "C14": -0.09, "C16": -0.01}, "work_function_eV": {"clean": 4.92, "with_it": 4.16}, "d_band_centre_of_the_bonded_atoms_when_clean_eV": -2.1, "largest_move_of_a_slab_atom_Å": 0.68, "wavenumbers_cm-1": "137i 23 43 49 59 79 88 124 187 224 255 284 289 348 422 522 595 730 749 795 837 853 865 902 940 951 1010 1038 1041 1071 1097 1164 1216 1239 1286 1303 1337 1347 1358 1419 1435 1440 1447 1561 2812 2895 2927 2929 2959 2994 3011 3091 3110 3121", "structure_Å": "Ni1 0.00 0.00 -0.29; C2 1.44 4.13 3.06; H3 1.50 5.14 3.50; H4 2.44 3.67 3.16; H5 1.24 4.25 1.98; C6 0.35 3.30 3.73; H7 -0.62 3.82 3.66; H8 0.58 3.22 4.81; C9 0.20 1.91 3.18; C10 -0.97 1.28 2.87; H11 -1.96 1.71 2.94; C12 -0.68 -0.07 2.41; H13 -1.44 -0.83 2.21; C14 0.68 -0.27 2.40; H15 1.18 -1.24 2.32; C16 1.34 0.97 2.93; H17 1.91 0.75 3.85; H18 2.09 1.40 2.23; Si(s) 0.96 -0.32 -2.81; Ni(s) 1.85 1.44 -1.57; Ni(s) 0.72 -2.23 -1.39; Si(s) -1.39 -1.69 -0.59; Ni(s) -2.24 0.99 -0.54; Si(s) -0.03 2.19 -0.41; Si(s) 2.02 -0.62 -0.20"}}, "run_times": ["a search for a fragment's poses with the learned potential PET-MAD (107 atoms): 1,003 s on 16 vCPUs (AMD EPYC).", "a search for a step's saddles with the learned potential PET-MAD (108 atoms): 4,327 s on 16 vCPUs (Intel Xeon).", "rev-vdW-DF2 search for a saddle and its ends in our DFT code, with the learned potential PET-MAD choosing the steps (108 atoms): 2,218 s on 16 vCPUs (AMD EPYC).", "rev-vdW-DF2 relaxation of a slab in our DFT code (90 atoms): 40 s on 16 vCPUs (AMD EPYC).", "rev-vdW-DF2 single point on a slab in our DFT code, with a search for lower electronic states, 3 runs (90 to 108 atoms): 25 to 541 s each on 16 vCPUs (AMD EPYC).", "r²SCAN+rVV10 single point on a slab in our DFT code, with a search for lower electronic states, 2 runs (90 to 108 atoms): 171 to 318 s each on 16 vCPUs (AMD EPYC).", "optB88-vdW single point on a slab in our DFT code, with a search for lower electronic states, 2 runs (90 to 108 atoms): 38 to 101 s each on 16 vCPUs (AMD EPYC, Intel Xeon).", "RPBE single point on a slab in our DFT code, with a search for lower electronic states, 2 runs (90 to 108 atoms): 40 to 90 s each on 16 vCPUs (AMD EPYC).", "searches for saddles and their ends with a learned potential, and not DFT (108 atoms): 34 s on one shared H100.", "rev-vdW-DF2 force constants of an adsorbate by finite differences in our DFT code, 3 runs (108 atoms): 793 to 1,065 s each on 16 vCPUs (AMD EPYC)."]}